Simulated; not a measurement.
{"formula": "KTaS5", "space_group": "P2_1/c", "property": "elastic stiffness", "method": {"name": "r²SCAN, from the stresses under strains of about 1% with the atoms relaxed, at 0 K", "program": "dft", "known_error": "In our tests of r²SCAN on semiconductors and insulators without moments, the bulk modulus was typically 6% from the measured one (167 crystals), and the shear modulus 4%, mostly too high (57)."}, "notes": ["The constants are the independent ones, in Voigt's notation, with x along a and y in the plane of a and b.", "The first three moduli are a polycrystal's, as Hill's means of Reuss's and Voigt's bounds, and they give the sound speeds and the Debye temperature. The hydrostatic bulk modulus is a single crystal's, in the limit of zero pressure. The minimum conductivity is Cahill's estimate of what vibrations alone would carry in the same solid fully disordered, at high temperature, and isn't the crystal's.", "An elastically stable crystal can still have unstable vibrations.", "The values leave out spin–orbit coupling.", "The remaining notes are on the crystal's structure and ground state.", "The gap in r²SCAN is typically 20 to 30% too narrow, by our tests."], "caution": "Some of these results are doubtful; see the notes after them.", "values": {"bulk_modulus_GPa": 20.0, "shear_modulus_GPa": 9.8, "young_modulus_GPa": 25.4, "poisson_ratio": 0.29, "elastically_stable": true, "elastic_constants_GPa": {"C11": 21.6, "C12": 7.1, "C13": 15.0, "C22": 88.0, "C23": 9.9, "C33": 29.1, "C44": 9.5, "C55": 6.9, "C66": 8.2, "C15": -2.1, "C25": -2.0, "C35": -2.1, "C46": -3.2}, "density_g_per_cm3": 3.77, "hydrostatic_bulk_modulus_GPa": 17.4, "bulk_modulus_bounds_GPa": [17.4, 22.5], "shear_modulus_bounds_GPa": [7.7, 12.0], "universal_anisotropy_index": 3.1, "bulk_over_shear_modulus": 2.03, "young_moduli_along_x_y_z_GPa": [13.7, 84.2, 18.3], "linear_compressibilities_along_x_y_z_per_TPa": [35.2, 7.23, 15.0], "longitudinal_sound_speed_km_per_s": 2.96, "transverse_sound_speed_km_per_s": 1.62, "mean_sound_speed_km_per_s": 1.8, "debye_temperature_K": 186, "minimum_lattice_thermal_conductivity_W_per_m_K": 0.42}, "structure": {"cell": {"a": 15.388, "b": 6.466, "c": 15.615, "beta": 120.47}, "sites": [["K", "4e", 0.1493, 0.1392, 0.0852], ["K", "4e", 0.3496, 0.6371, 0.9323], ["Ta", "4e", 0.0362, 0.0659, 0.7444], ["Ta", "4e", 0.4649, 0.5815, 0.7084], ["S", "4e", 0.0402, 0.6508, 0.3775], ["S", "4e", 0.0572, 0.5966, 0.1094], ["S", "4e", 0.1112, 0.7308, 0.7378], ["S", "4e", 0.1237, 0.1622, 0.3751], ["S", "4e", 0.2046, 0.2167, 0.8128], ["S", "4e", 0.297, 0.7385, 0.6056], ["S", "4e", 0.3754, 0.6464, 0.2496], ["S", "4e", 0.3885, 0.2471, 0.6263], ["S", "4e", 0.4453, 0.083, 0.0538], ["S", "4e", 0.4594, 0.1342, 0.3372]], "relaxed_in": "r²SCAN", "starting_structure": "a measured one from the Crystallography Open Database"}, "ground_state": {"method": "r²SCAN", "program": "dft", "energy_above_hull_meV_per_atom": 0, "magnetic_order": "none"}, "notes_on_the_results": {"notes": ["The crystal is so anisotropic that its polycrystal's shear modulus, and what follows from that, is only a rough guide."]}, "run_times": {"this_property": ["r²SCAN relaxation in a fixed cell for the elastic constants, 9 runs (56 atoms, 16 k-points): from 60 s (3 steps) to 2.3 min (6 steps) on 16 vCPUs (Intel Xeon), summing to 14 min."]}}